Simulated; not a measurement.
{"formula": "Sm3Fe5O12", "space_group": "Ia-3d", "property": "refractive index and optical absorption", "method": {"name": "r²SCAN+U by independent particles, moved to HSE06's gap, without excitons, local fields, phonons or spin–orbit coupling", "program": "our DFT code", "known_error": "We have no test on magnets or with 4f electrons held in the core, and in our tests on 54 other crystals with direct gaps over 1.2 eV, it missed the refractive index measured below the gap by 3% on average."}, "notes": ["In a magnet one shift for all transitions is crude, and those within an ion's own shell, which colour many such crystals, are missing. The 4f electrons of Sm are held in the core, so every transition from or to them is missing, and the real crystal can absorb light below these onsets.", "The onsets share the error of HSE06's gap. In our tests on 44 magnetic insulators of 3d metals, HSE06 missed the measured gap, mostly an edge of absorption, by 0.7 eV on average, and was usually too wide.", "The remaining notes are on the crystal's structure and ground state.", "Sm is calculated as trivalent, with its 4f electrons held in the core, so their moment and levels are left out. Its PAW file is pslibrary's, regenerated with an added f projector that was set by agreement with VASP.", "Sm's empty 4f level may really lie below the conduction band, and narrow the gap.", "In our tests on oxides, the gap in r²SCAN with a U missed measured ones by 0.5 eV on average, and was about as often too wide as too narrow.", "r²SCAN+U can choose the wrong magnetic order, or give one to a crystal that really has none."], "structure": {"cell": {"a": 12.539}, "sites": [["Sm", "24c", 0.125, 0, 0.25], ["Fe", "16a", 0, 0, 0], ["Fe", "24d", 0.375, 0, 0.25], ["O", "96h", 0.0285, 0.0548, 0.6497]], "relaxed_in": "r²SCAN+U (U = 2.5 eV on Fe)", "starting_structure": "a calculated one from the Materials Project"}, "values": {"refractive_index_at_long_wavelengths": 2.1, "electronic_permittivity": 4.42, "refractive_index_at_589_nm": 2.17, "abbe_number": 20, "onset_of_direct_absorption_at_1_per_μm_eV": 3.87, "onset_above_band_gap_eV": 0.71, "onset_of_direct_absorption_at_10_per_μm_eV": 4.15, "direct_absorption_at_589_nm_per_μm": 0, "efficiency_of_an_ideal_solar_cell_0.5_μm_thick_by_direct_absorption_percent": 0.2}, "ground_state": {"method": "r²SCAN+U", "program": "our DFT code", "energy_above_hull_meV_per_atom": 0, "magnetic_order_without_4f_moments": "ferrimagnetic"}, "notes_on_the_results": {"notes": ["Every transition is moved up by 0.99 eV, which makes the least direct gap 3.31 eV, as in HSE06. The band gap in HSE06 is 3.16 eV, and without a phonon or the flip of a spin nothing is absorbed between the two.", "The transition across r²SCAN+U's least direct gap, at Γ, is weak: its Kane energy 2|p|²/m is 0.01 eV, as a mean over polarisations. That is summed over the 3 transitions within about 0.03 eV of the lowest. The first transition at that point whose mean Kane energy is 1 eV or more lies 0.59 eV higher.", "Direct absorption that is under 1 per μm, but can still matter in a thick piece, begins at the least direct gap of 3.31 eV.", "Up to 10 eV, the mean ε₂, smoothed by 0.1 eV, has a peak of 4.9 at 5.3 eV.", "Sunlight (AM1.5G) offers 1.2 mA/cm² above the band gap of 3.16 eV, of which a film 500 nm thick on a mirror, with no reflection at its front, absorbs 0.1 by direct transitions. With only the radiative loss of a perfect absorber with that gap, a film's efficiency would be 0.2%."]}, "run_times": {"this_property": ["Our DFT code, HSE06 single point (80 atoms, 2×2×2 k-mesh, spin-polarised): 10 min on 32 vCPUs (AMD EPYC).", "Our DFT code, r²SCAN+U single point with independent-particle optics (80 atoms, 4×4×4 k-mesh, 759 bands, k·p interpolation between the k-points, spin-polarised): 6.5 min on 16 vCPUs (Intel Xeon).", "Our DFT code, r²SCAN+U single point with independent-particle optics (80 atoms, 4×4×4 k-mesh, 1 k-point for the optics, 269 empty bands, spin-polarised): 6.8 min on 16 vCPUs (Intel Xeon).", "Together these used 8.9 vCPU-hours."]}}